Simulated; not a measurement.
{"property": "binding of a point defect to a dislocation", "host": "BP", "host_structure": "zinc-blende", "dislocation": "30° Shockley partial", "burgers_vector": "1/6⟨112⟩, 1.85 Å long", "line": "⟨110⟩", "glide_plane": "{111}", "core": "P core", "form": "glide set, with its core atoms paired along the line", "defect": "C in place of P", "series": ["Substitutes for P, and its vacancy, at the 30° Shockley partial (P core) in BP, by defect", "C in place of P at the dislocations of BP, by dislocation"], "definition": "The defect's energy in the perfect crystal less that at its best place found at the core, each over the same cell without it, so that a positive value means attraction. The defect is defined by the atoms added and removed, and may take any shape. The main value has the Fermi level at the middle of each method's own gap, and on each side the charge that HSE06 makes stable there, among those found. The cores' own bands keep their filling.", "cell": "A periodic cell of 576 atoms, 12.8 Å long along the line, has two straight dislocations of opposite sign, joined by a ribbon of intrinsic stacking fault. Each lies 15 Å from the nearest other, and the cell was strained to cancel its mean stress, except along the line. The two cores are chemically unlike, and can carry opposite charges, which shifts each one's electrostatic potential. One dislocation takes the defect.", "method": "Plane-wave PAW DFT in our DFT code, at 0 K, with no vibrations or spin–orbit coupling. Every run has a cutoff of 330 eV (the middle of its fade, and below the program's default for many elements) and Gaussian smearing of 0.01 eV. r²SCAN relaxed the structures, at its own lattice. The values in HSE06 and a dielectric-dependent r²SCAN hybrid (11.4% exact exchange, which is 1/ε∞ in r²SCAN) are single points on those. Each supercell's energy follows our DFT code's search for lower electronic states, magnetic ones included. The reference is a perfect supercell of 576 atoms with the same length along the line. Forces are under 0.02 eV/Å, at the k-point (¼, ¼, ¼). Charged cells have Kumagai and Oba's correction, with r²SCAN's static permittivity (a mean of 8.8), and the two cells are aligned by the potential at the atoms farthest from the cores. A charge counts only where our own test finds its carriers bound to the defect, and not spread through the cell or along a core. A carrier that only a hybrid's own relaxation would trap is missed.", "search": "At the core the learned potential PET-MAD made 62 relaxations, from unlike sites and from random leaps. At each charge of the main search another learned potential relaxed 40 starts. DFT relaxed 11 structures: the lowest of those and some sites picked for their strain or bonding, and at other charges its own lowest and some with a bond opened. The perfect crystal was searched likewise, with 3 in DFT.", "known_errors": "This kind of calculation missed its small check against measurements. In Si, r²SCAN binds neutral O 44% and neutral B 90% more strongly than measured, and neutral Au 53% more weakly, though measurements average over sites. A weaker check of sites, mostly against images of nitride alloys, passed with 9 of 10: in eight cases in GaN, AlN and diamond (four from one experiment) r²SCAN puts the solute on the observed side of the core, as its size alone would, and in GaN it picks the dislocation that gathers more Al, but not the one that gathers more Mg. Binding energies in other hosts, and the charge levels, are unchecked. In 15 repeats, a cell with 1.8 times the atoms changed r²SCAN's binding by 0.025 eV (3%) on average, and by up to 0.08 eV (20%) for a charged dopant in GaAs. In 5, a longer line changed it by 0.016 eV (1%) on average. In 29 random cases, two searches from different seeds, one twice as wide and neither with exchanges of atoms, gave main values within 0.05 eV in 25. For a vacancy and an interstitial in SiC they differed by 0.6 and 0.7 eV (19 and 66%). In 6 cases the energy at some charge differed by over 0.1 eV, so the other charges and the levels are less sure. On 67 bindings in 14 semiconductors, r²SCAN in VASP differed by 0.024 eV (2%) on average, and at most by 0.18 eV (43%), for Cu in InP. That leaves out five in which VASP ended in another spin state, and those in which it gave no value. In 58 tests of r²SCAN, PBEsol and RPBE on small cells, these settings gave forces within 0.5% of those at 600 eV with the default cores.", "doubts": ["A charged defect's binding here includes the electrostatic potential of a charged line, which depends on the distance to the other core, and in a real crystal on its screening."], "charge": {"at_the_core": -1, "in_the_perfect_crystal": -1}, "binding_energy_eV": {"r²SCAN": 0.78, "HSE06": 0.81, "dielectric-dependent r²SCAN hybrid": 0.8}, "agreement": "All find attraction. They span 0.03 eV, or 4% of their mean size.", "by_charge": {"+1": {"r²SCAN at the core": "leaves holes in a band", "r²SCAN in the perfect crystal": "leaves holes in a band"}, "0": {"r²SCAN at the core": "leaves holes in a band", "r²SCAN in the perfect crystal": "leaves holes in a band"}, "−1": {"r²SCAN at the core": "4 B at 1.67–1.72 Å, 0.0 μB", "r²SCAN in the perfect crystal": "4 B at 1.71–1.72 Å, 0.0 μB", "binding_eV": {"r²SCAN": 0.78, "HSE06": 0.81}}}, "charge_levels": {"about": "Transitions between the charges that count, in eV above the perfect crystal's valence edge, so with no shallow, hydrogen-like ones. HSE06 has only the charges that r²SCAN makes stable, or nearly so, in or near its gap, at the core or in the crystal. The core's are given only within the window in which the clean core stays neutral, as judged by the clean array's bands and by opening a bond to trap two carriers.", "r²SCAN": {"crystal's_gap": 1.42, "in_the_perfect_crystal": "none found", "window": [0.15, 1.15], "at_the_core": "none found", "binding_eV_with_the_Fermi_level_at_the_window's_ends": [0.78, 0.78]}, "HSE06": {"crystal's_gap": 1.96, "in_the_perfect_crystal": "none found", "window": [0.16, 1.68], "at_the_core": "none found", "binding_eV_with_the_Fermi_level_at_the_window's_ends": [0.81, 0.81]}}, "by_place": {"about": "r²SCAN's binding at each unlike place that it relaxed, with the charge −1 there and in the perfect crystal.", "columns": ["x from the core's middle (Å)", "y", "the clean site's volume (% over the crystal's)", "nearest atoms", "binding (eV)"], "rows": [[0.9, -3.5, -5.1, "4 B at 1.67–1.72 Å", 0.78], [0.0, -0.9, 10.0, "3 B + 1 P at 1.65–2.13 Å", 0.71], [-0.1, -0.9, 9.4, "3 B + 1 P at 1.65–2.12 Å", 0.7], [-1.9, -3.4, -3.4, "4 B at 1.67–1.74 Å", 0.57], [-8.9, 7.2, 0.0, "4 B at 1.71–1.72 Å", -0.02, "between the dislocations"]]}, "structures_in_r²SCAN": {"about": "Of the main states. Atoms are given in Å from the guest, with z along the line, and at the core y normal to {111}. The crystal's nearest neighbours are 1.96 Å apart. A Löwdin charge depends on its basis, and suits only a comparison of the two places.", "clean_core": {"period_ang": 6.42, "in_6.42_ang_of_line": {"rings_of_3_4_5_or_7_atoms": {"5": 3}, "atoms_without_their_four_usual_neighbours": {"P bonded to 3 B and 1 P": 2}}, "shortest_and_longest_bonds_ang": {"B–P": [1.9, 2.08], "P–P": [2.35, 2.35]}, "least_and_greatest_bond_angle_deg": [92, 123]}, "at_the_core": {"ang_from_the_core's_middle": 3.6, "side": "the extra half-plane's (compressed)", "clean_site's_Voronoi_volume_percent_over_the_crystal's": -5.1, "clean_site's_neighbours": {"B": 4}, "electron's_potential_energy_at_the_clean_site_over_the_far_atoms'_eV": -0.17, "nearest_atoms": "4 B at 1.67–1.72 Å", "ang_off_its_site": 0.01, "host_atoms_that_moved_over_0.3_bonds": 0, "Lowdin_charge_e": -0.3, "moment_added_to_the_cell_muB": 0.0, "charge_correction_eV": 0.1, "atoms": ["C 0.00 0.00 0.00", "B 0.00 -1.67 0.01", "B -0.84 0.58 -1.32", "B 1.56 0.66 -0.11", "B -0.81 0.58 1.40", "P -0.95 2.53 -1.10", "P -0.88 2.52 1.20", "P 2.66 0.12 1.45", "P 0.89 -2.46 1.57", "P 0.90 -2.46 -1.60", "P -2.73 0.05 -1.41", "P -1.82 -2.48 0.10", "P -0.04 0.10 -3.15", "P -0.04 0.10 3.16", "P 2.66 0.12 -1.71", "P 1.72 2.69 -0.23", "P -2.71 0.06 1.72"]}, "in_the_perfect_crystal": {"nearest_atoms": "4 B at 1.71–1.72 Å", "ang_off_its_site": 0.0, "host_atoms_that_moved_over_0.3_bonds": 0, "Lowdin_charge_e": -0.31, "moment_added_to_the_cell_muB": 0.0, "charge_correction_eV": 0.1, "atoms": ["C 0.00 0.00 0.00", "B 1.62 0.57 0.00", "B 0.00 -1.71 0.00", "B -0.81 0.57 -1.40", "B -0.81 0.57 1.40", "P 0.91 -2.57 -1.58", "P 2.72 0.00 1.58", "P 0.91 -2.57 1.58", "P 2.72 0.00 -1.58", "P 1.81 2.57 0.00", "P -1.82 -2.57 0.00", "P -2.73 0.00 -1.57", "P -0.91 2.57 -1.57", "P -0.91 2.57 1.57", "P -2.73 0.00 1.57", "P 0.00 0.00 -3.15", "P 0.00 0.00 3.15"]}}, "run_times": ["r²SCAN relaxation of the host alone in the dipole's cell, with a search for lower electronic states, in our DFT code (576 atoms): 23 s on one H100.", "a search of a defect's sites and shapes, with the learned potential PET-MAD, 2 runs (576 atoms): 315 to 457 s each on 16 vCPUs (AMD EPYC).", "r²SCAN relaxation of the defect in the dipole's cell, with a search for lower electronic states, in our DFT code, 11 runs (576 atoms): 19 to 36 s each on one H100.", "relaxations with a learned potential, and not DFT, 6 runs (576 atoms): 4 to 9 s each on one shared H100.", "HSE06 single point of the defect in the dipole's cell, with a search for lower electronic states, in our DFT code (576 atoms): 33 s on one H100.", "HSE06 single point of the host alone in the dipole's cell, with a search for lower electronic states, in our DFT code (576 atoms): 33 s on one H100.", "r²SCAN relaxation of carriers that the clean core traps, in the dipole's cell, with a search for lower electronic states, in our DFT code, 2 runs (576 atoms): 20 to 26 s each on one H100.", "HSE06 single point of carriers that the clean core traps, in the dipole's cell, with a search for lower electronic states, in our DFT code (576 atoms): 36 s on one H100.", "dielectric-dependent r²SCAN hybrid single point of the defect in the dipole's cell, with a search for lower electronic states, in our DFT code (576 atoms): 40 s on one H100.", "dielectric-dependent r²SCAN hybrid single point of the host alone in the dipole's cell, with a search for lower electronic states, in our DFT code (576 atoms): 44 s on one H100.", "r²SCAN relaxation of the host alone in the perfect supercell, with a search for lower electronic states, in our DFT code (576 atoms): 20 s on one H100.", "r²SCAN relaxation of the defect in the perfect supercell, with a search for lower electronic states, in our DFT code, 3 runs (576 atoms): 20 to 36 s each on one H100.", "HSE06 single point of the defect in the perfect supercell, with a search for lower electronic states, in our DFT code (576 atoms): 33 s on one H100.", "HSE06 single point of the host alone in the perfect supercell, with a search for lower electronic states, in our DFT code (576 atoms): 32 s on one H100.", "dielectric-dependent r²SCAN hybrid single point of the defect in the perfect supercell, with a search for lower electronic states, in our DFT code (576 atoms): 39 s on one H100.", "dielectric-dependent r²SCAN hybrid single point of the host alone in the perfect supercell, with a search for lower electronic states, in our DFT code (576 atoms): 41 s on one H100."]}